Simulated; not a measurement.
{"series": "A free film of monoclinic (P2₁/c) Hf0.5Zr0.5O2 with (-111) faces, 6 layers of cations thick, at its crystal's own lattice, with both faces ended alike, doped with 1 × (1 La for Hf and 1 interstitial H) in the cell", "what_changes": "the ending", "about": "These values are gathered from the members' own records, and the series may have further members that aren't given here. A pair of members is compared in the methods that have both. The methods disagree on it if two put it in opposite orders, each by more than any stated margin, and it's otherwise too close to tell if one is within that margin. Signs are counted likewise. A percentage is null where the mean size is within the margin. Agreement between methods doesn't show that they're right.", "quantities": [{"quantity": "the segregation energy from the middle to the top layer, in eV for each atom of the first-named dopant", "methods_and_checks": ["Single points, in VASP unless another code is named, on r²SCAN+rVV10 structures that the learned potential PET-MAD searched, at 0 K with static nuclei. One-shot HSE06 is HSE06's energy and levels on r²SCAN+rVV10's orbitals, without self-consistency. Each member is in the lowest form that was found to keep its phase and its dopants' depth, and their sites in those needn't be alike. r²SCAN+rVV10's segregation energies, against 4 estimated from annealed surfaces (Y in ZrO2 and Al2O3, Ca in MgO and Mg in Al2O3): 143% off on average (our mark is 50%), and 3 are too large in size; 4 of 4 have the right sign. This missed our marks. Their trends across dopants, and the solution energies, are unchecked. A search with twice the effort, from another seed, found a lower form, by over 0.05 eV a cell, in 3 of 35 of the dopants' depths that keep their phase. The largest gain was 1.05 eV a cell, or 70% of their mean solution energy."], "members": [{"member": "bare", "r²SCAN+rVV10": -2.646, "r²SCAN": -2.659, "PBEsol": -2.445, "LDA": -2.489, "one-shot HSE06": -2.749}, {"member": "2 × (H2O taken up) on each face", "r²SCAN+rVV10": -1.47, "r²SCAN": -1.522, "PBEsol": -1.371, "LDA": -1.351, "one-shot HSE06": -1.578}], "agreement": {"margin": 0.03, "all methods": {"on_each_member's_sign": {"agree": 2, "disagree": 0}, "on_each_pair's_order": {"agree": 1, "disagree": 0}}, "r²SCAN against r²SCAN+rVV10": {"on_each_member's_sign": {"agree": 2, "disagree": 0}, "on_each_pair's_order": {"agree": 1, "disagree": 0}, "mean_difference": -0.0325, "mean_absolute_difference_as_percent_of_the_mean_size": 1.6, "mean_absolute_difference_in_changes_between_members_as_percent_of_their_mean_size": 3.3}, "PBEsol against r²SCAN+rVV10": {"on_each_member's_sign": {"agree": 2, "disagree": 0}, "on_each_pair's_order": {"agree": 1, "disagree": 0}, "mean_difference": 0.15, "mean_absolute_difference_as_percent_of_the_mean_size": 7.3, "mean_absolute_difference_in_changes_between_members_as_percent_of_their_mean_size": 8.7}, "LDA against r²SCAN+rVV10": {"on_each_member's_sign": {"agree": 2, "disagree": 0}, "on_each_pair's_order": {"agree": 1, "disagree": 0}, "mean_difference": 0.138, "mean_absolute_difference_as_percent_of_the_mean_size": 6.7, "mean_absolute_difference_in_changes_between_members_as_percent_of_their_mean_size": 3.2}, "one-shot HSE06 against r²SCAN+rVV10": {"on_each_member's_sign": {"agree": 2, "disagree": 0}, "on_each_pair's_order": {"agree": 1, "disagree": 0}, "mean_difference": -0.106, "mean_absolute_difference_as_percent_of_the_mean_size": 5.1, "mean_absolute_difference_in_changes_between_members_as_percent_of_their_mean_size": 0.4}}}, {"quantity": "the segregation energy from the middle to the second layer, in eV for each atom of the first-named dopant", "methods_and_checks": ["Single points, in VASP unless another code is named, on r²SCAN+rVV10 structures that the learned potential PET-MAD searched, at 0 K with static nuclei. One-shot HSE06 is HSE06's energy and levels on r²SCAN+rVV10's orbitals, without self-consistency. Each member is in the lowest form that was found to keep its phase and its dopants' depth, and their sites in those needn't be alike. r²SCAN+rVV10's segregation energies, against 4 estimated from annealed surfaces (Y in ZrO2 and Al2O3, Ca in MgO and Mg in Al2O3): 143% off on average (our mark is 50%), and 3 are too large in size; 4 of 4 have the right sign. This missed our marks. Their trends across dopants, and the solution energies, are unchecked. A search with twice the effort, from another seed, found a lower form, by over 0.05 eV a cell, in 3 of 35 of the dopants' depths that keep their phase. The largest gain was 1.05 eV a cell, or 70% of their mean solution energy."], "members": [{"member": "bare", "r²SCAN+rVV10": 0.012, "r²SCAN": -0.003, "PBEsol": -0.016, "LDA": -0.003, "one-shot HSE06": -0.041}, {"member": "2 × (H2O taken up) on each face", "r²SCAN+rVV10": 0.01, "r²SCAN": -0.038, "PBEsol": -0.084, "LDA": -0.132, "one-shot HSE06": -0.146}], "agreement": {"margin": 0.03, "all methods": {"on_each_member's_sign": {"agree": 0, "disagree": 0, "too_close_to_tell": 2}, "on_each_pair's_order": {"agree": 0, "disagree": 0, "too_close_to_tell": 1}}, "r²SCAN against r²SCAN+rVV10": {"on_each_member's_sign": {"agree": 0, "disagree": 0, "too_close_to_tell": 2}, "on_each_pair's_order": {"agree": 0, "disagree": 0, "too_close_to_tell": 1}, "mean_difference": -0.0315, "mean_absolute_difference_as_percent_of_the_mean_size": null, "mean_absolute_difference_in_changes_between_members_as_percent_of_their_mean_size": null}, "PBEsol against r²SCAN+rVV10": {"on_each_member's_sign": {"agree": 0, "disagree": 0, "too_close_to_tell": 2}, "on_each_pair's_order": {"agree": 0, "disagree": 0, "too_close_to_tell": 1}, "mean_difference": -0.061, "mean_absolute_difference_as_percent_of_the_mean_size": null, "mean_absolute_difference_in_changes_between_members_as_percent_of_their_mean_size": null}, "LDA against r²SCAN+rVV10": {"on_each_member's_sign": {"agree": 0, "disagree": 0, "too_close_to_tell": 2}, "on_each_pair's_order": {"agree": 0, "disagree": 0, "too_close_to_tell": 1}, "mean_difference": -0.0785, "mean_absolute_difference_as_percent_of_the_mean_size": null, "mean_absolute_difference_in_changes_between_members_as_percent_of_their_mean_size": null}, "one-shot HSE06 against r²SCAN+rVV10": {"on_each_member's_sign": {"agree": 0, "disagree": 0, "too_close_to_tell": 2}, "on_each_pair's_order": {"agree": 0, "disagree": 0, "too_close_to_tell": 1}, "mean_difference": -0.105, "mean_absolute_difference_as_percent_of_the_mean_size": null, "mean_absolute_difference_in_changes_between_members_as_percent_of_their_mean_size": null}}}, {"quantity": "the segregation energy from the second to the top layer, in eV for each atom of the first-named dopant", "methods_and_checks": ["Single points, in VASP unless another code is named, on r²SCAN+rVV10 structures that the learned potential PET-MAD searched, at 0 K with static nuclei. One-shot HSE06 is HSE06's energy and levels on r²SCAN+rVV10's orbitals, without self-consistency. Each member is in the lowest form that was found to keep its phase and its dopants' depth, and their sites in those needn't be alike. r²SCAN+rVV10's segregation energies, against 4 estimated from annealed surfaces (Y in ZrO2 and Al2O3, Ca in MgO and Mg in Al2O3): 143% off on average (our mark is 50%), and 3 are too large in size; 4 of 4 have the right sign. This missed our marks. Their trends across dopants, and the solution energies, are unchecked. A search with twice the effort, from another seed, found a lower form, by over 0.05 eV a cell, in 3 of 35 of the dopants' depths that keep their phase. The largest gain was 1.05 eV a cell, or 70% of their mean solution energy."], "members": [{"member": "bare", "r²SCAN+rVV10": -2.659, "r²SCAN": -2.655, "PBEsol": -2.429, "LDA": -2.486, "one-shot HSE06": -2.707}, {"member": "2 × (H2O taken up) on each face", "r²SCAN+rVV10": -1.48, "r²SCAN": -1.485, "PBEsol": -1.287, "LDA": -1.22, "one-shot HSE06": -1.431}], "agreement": {"margin": 0.03, "all methods": {"on_each_member's_sign": {"agree": 2, "disagree": 0}, "on_each_pair's_order": {"agree": 1, "disagree": 0}}, "r²SCAN against r²SCAN+rVV10": {"on_each_member's_sign": {"agree": 2, "disagree": 0}, "on_each_pair's_order": {"agree": 1, "disagree": 0}, "mean_difference": -0.0005, "mean_absolute_difference_as_percent_of_the_mean_size": 0.2, "mean_absolute_difference_in_changes_between_members_as_percent_of_their_mean_size": 0.8}, "PBEsol against r²SCAN+rVV10": {"on_each_member's_sign": {"agree": 2, "disagree": 0}, "on_each_pair's_order": {"agree": 1, "disagree": 0}, "mean_difference": 0.212, "mean_absolute_difference_as_percent_of_the_mean_size": 10.2, "mean_absolute_difference_in_changes_between_members_as_percent_of_their_mean_size": 3.1}, "LDA against r²SCAN+rVV10": {"on_each_member's_sign": {"agree": 2, "disagree": 0}, "on_each_pair's_order": {"agree": 1, "disagree": 0}, "mean_difference": 0.216, "mean_absolute_difference_as_percent_of_the_mean_size": 10.5, "mean_absolute_difference_in_changes_between_members_as_percent_of_their_mean_size": 7.4}, "one-shot HSE06 against r²SCAN+rVV10": {"on_each_member's_sign": {"agree": 2, "disagree": 0}, "on_each_pair's_order": {"agree": 1, "disagree": 0}, "mean_difference": 0.0005, "mean_absolute_difference_as_percent_of_the_mean_size": 2.3, "mean_absolute_difference_in_changes_between_members_as_percent_of_their_mean_size": 8.2}}}, {"quantity": "the solution energy in the middle, against the dopants' and the host's own compounds and free H2O at 0 K, in eV for each atom of the first-named dopant", "methods_and_checks": ["Single points, in VASP unless another code is named, on r²SCAN+rVV10 structures that the learned potential PET-MAD searched, at 0 K with static nuclei. One-shot HSE06 is HSE06's energy and levels on r²SCAN+rVV10's orbitals, without self-consistency. Each member is in the lowest form that was found to keep its phase and its dopants' depth, and their sites in those needn't be alike. r²SCAN+rVV10's segregation energies, against 4 estimated from annealed surfaces (Y in ZrO2 and Al2O3, Ca in MgO and Mg in Al2O3): 143% off on average (our mark is 50%), and 3 are too large in size; 4 of 4 have the right sign. This missed our marks. Their trends across dopants, and the solution energies, are unchecked. A search with twice the effort, from another seed, found a lower form, by over 0.05 eV a cell, in 3 of 35 of the dopants' depths that keep their phase. The largest gain was 1.05 eV a cell, or 70% of their mean solution energy."], "members": [{"member": "bare", "r²SCAN+rVV10": 0.782, "r²SCAN": 0.891, "PBEsol": 0.731, "LDA": 0.475, "one-shot HSE06": 0.986}, {"member": "2 × (H2O taken up) on each face", "r²SCAN+rVV10": 0.775, "r²SCAN": 0.895, "PBEsol": 0.739, "LDA": 0.482, "one-shot HSE06": 1.007}], "agreement": {"margin": 0.03, "all methods": {"on_each_member's_sign": {"agree": 2, "disagree": 0}, "on_each_pair's_order": {"agree": 0, "disagree": 0, "too_close_to_tell": 1}}, "r²SCAN against r²SCAN+rVV10": {"on_each_member's_sign": {"agree": 2, "disagree": 0}, "on_each_pair's_order": {"agree": 0, "disagree": 0, "too_close_to_tell": 1}, "mean_difference": 0.114, "mean_absolute_difference_as_percent_of_the_mean_size": 14.7, "mean_absolute_difference_in_changes_between_members_as_percent_of_their_mean_size": null}, "PBEsol against r²SCAN+rVV10": {"on_each_member's_sign": {"agree": 2, "disagree": 0}, "on_each_pair's_order": {"agree": 0, "disagree": 0, "too_close_to_tell": 1}, "mean_difference": -0.0435, "mean_absolute_difference_as_percent_of_the_mean_size": 5.6, "mean_absolute_difference_in_changes_between_members_as_percent_of_their_mean_size": null}, "LDA against r²SCAN+rVV10": {"on_each_member's_sign": {"agree": 2, "disagree": 0}, "on_each_pair's_order": {"agree": 0, "disagree": 0, "too_close_to_tell": 1}, "mean_difference": -0.3, "mean_absolute_difference_as_percent_of_the_mean_size": 38.5, "mean_absolute_difference_in_changes_between_members_as_percent_of_their_mean_size": null}, "one-shot HSE06 against r²SCAN+rVV10": {"on_each_member's_sign": {"agree": 2, "disagree": 0}, "on_each_pair's_order": {"agree": 0, "disagree": 0, "too_close_to_tell": 1}, "mean_difference": 0.218, "mean_absolute_difference_as_percent_of_the_mean_size": 28.0, "mean_absolute_difference_in_changes_between_members_as_percent_of_their_mean_size": null}}}, {"quantity": "the solution energy in the top layer, against the dopants' and the host's own compounds and free H2O at 0 K, in eV for each atom of the first-named dopant", "methods_and_checks": ["Single points, in VASP unless another code is named, on r²SCAN+rVV10 structures that the learned potential PET-MAD searched, at 0 K with static nuclei. One-shot HSE06 is HSE06's energy and levels on r²SCAN+rVV10's orbitals, without self-consistency. Each member is in the lowest form that was found to keep its phase and its dopants' depth, and their sites in those needn't be alike. r²SCAN+rVV10's segregation energies, against 4 estimated from annealed surfaces (Y in ZrO2 and Al2O3, Ca in MgO and Mg in Al2O3): 143% off on average (our mark is 50%), and 3 are too large in size; 4 of 4 have the right sign. This missed our marks. Their trends across dopants, and the solution energies, are unchecked. A search with twice the effort, from another seed, found a lower form, by over 0.05 eV a cell, in 3 of 35 of the dopants' depths that keep their phase. The largest gain was 1.05 eV a cell, or 70% of their mean solution energy."], "members": [{"member": "bare", "r²SCAN+rVV10": -1.864, "r²SCAN": -1.768, "PBEsol": -1.714, "LDA": -2.014, "one-shot HSE06": -1.762}, {"member": "2 × (H2O taken up) on each face", "r²SCAN+rVV10": -0.695, "r²SCAN": -0.627, "PBEsol": -0.632, "LDA": -0.869, "one-shot HSE06": -0.571}], "agreement": {"margin": 0.03, "all methods": {"on_each_member's_sign": {"agree": 2, "disagree": 0}, "on_each_pair's_order": {"agree": 1, "disagree": 0}}, "r²SCAN against r²SCAN+rVV10": {"on_each_member's_sign": {"agree": 2, "disagree": 0}, "on_each_pair's_order": {"agree": 1, "disagree": 0}, "mean_difference": 0.082, "mean_absolute_difference_as_percent_of_the_mean_size": 6.4, "mean_absolute_difference_in_changes_between_members_as_percent_of_their_mean_size": 2.4}, "PBEsol against r²SCAN+rVV10": {"on_each_member's_sign": {"agree": 2, "disagree": 0}, "on_each_pair's_order": {"agree": 1, "disagree": 0}, "mean_difference": 0.107, "mean_absolute_difference_as_percent_of_the_mean_size": 8.3, "mean_absolute_difference_in_changes_between_members_as_percent_of_their_mean_size": 7.4}, "LDA against r²SCAN+rVV10": {"on_each_member's_sign": {"agree": 2, "disagree": 0}, "on_each_pair's_order": {"agree": 1, "disagree": 0}, "mean_difference": -0.162, "mean_absolute_difference_as_percent_of_the_mean_size": 12.7, "mean_absolute_difference_in_changes_between_members_as_percent_of_their_mean_size": 2.1}, "one-shot HSE06 against r²SCAN+rVV10": {"on_each_member's_sign": {"agree": 2, "disagree": 0}, "on_each_pair's_order": {"agree": 1, "disagree": 0}, "mean_difference": 0.113, "mean_absolute_difference_as_percent_of_the_mean_size": 8.8, "mean_absolute_difference_in_changes_between_members_as_percent_of_their_mean_size": 1.9}}}, {"quantity": "the change in the top's vacuum level over the bottom's, with the dopants in the top layer, in eV", "methods_and_checks": [{"for": ["bare"], "about": "Single points, in VASP unless another code is named, on r²SCAN+rVV10 structures that the learned potential PET-MAD searched, at 0 K with static nuclei. One-shot HSE06 is HSE06's energy and levels on r²SCAN+rVV10's orbitals, without self-consistency. Each member is in the lowest form that was found to keep its phase and its dopants' depth, and their sites in those needn't be alike. It hasn't been checked against measurements. A search with twice the effort, from another seed, found a lower form, by over 0.05 eV a cell, in 3 of 35 of the dopants' depths that keep their phase. The largest gain was 1.05 eV a cell, or 70% of their mean solution energy. A doped film often has several nearly tied forms, and which is lowest can change the vacuum's step by 1 eV, or as much as its whole size."}, {"for": ["2 × (H2O taken up) on each face"], "about": "Single points, in VASP unless another code is named, on r²SCAN+rVV10 structures that the learned potential PET-MAD searched, at 0 K with static nuclei. One-shot HSE06 is HSE06's energy and levels on r²SCAN+rVV10's orbitals, without self-consistency. Each member is in the lowest form that was found to keep its phase and its dopants' depth, and their sites in those needn't be alike. It hasn't been checked against measurements. A search with twice the effort, from another seed, found a lower form, by over 0.05 eV a cell, in 3 of 35 of the dopants' depths that keep their phase. The largest gain was 1.05 eV a cell, or 70% of their mean solution energy. With hydrogen on the faces, the levels depend on which of several nearly tied arrangements is lowest. In 33 of our first 94 watered films with several forms, those within 0.1 eV of each other differed by over 0.5 eV in the vacuum's step, and by up to 1.9 eV, or 30% of an ionisation energy. A doped film often has several nearly tied forms, and which is lowest can change the vacuum's step by 1 eV, or as much as its whole size."}], "members": [{"member": "bare", "r²SCAN+rVV10": -1.28, "r²SCAN": -1.28, "PBEsol": -1.25, "LDA": -1.27}, {"member": "2 × (H2O taken up) on each face", "r²SCAN+rVV10": -0.22, "r²SCAN": -0.22, "PBEsol": -0.2, "LDA": -0.2}], "agreement": {"margin": 0.05, "all methods": {"on_each_member's_sign": {"agree": 2, "disagree": 0}, "on_each_pair's_order": {"agree": 1, "disagree": 0}}, "r²SCAN against r²SCAN+rVV10": {"on_each_member's_sign": {"agree": 2, "disagree": 0}, "on_each_pair's_order": {"agree": 1, "disagree": 0}, "mean_difference": 0.0, "mean_absolute_difference_as_percent_of_the_mean_size": 0.0, "mean_absolute_difference_in_changes_between_members_as_percent_of_their_mean_size": 0.0}, "PBEsol against r²SCAN+rVV10": {"on_each_member's_sign": {"agree": 2, "disagree": 0}, "on_each_pair's_order": {"agree": 1, "disagree": 0}, "mean_difference": 0.025, "mean_absolute_difference_as_percent_of_the_mean_size": 3.3, "mean_absolute_difference_in_changes_between_members_as_percent_of_their_mean_size": 0.9}, "LDA against r²SCAN+rVV10": {"on_each_member's_sign": {"agree": 2, "disagree": 0}, "on_each_pair's_order": {"agree": 1, "disagree": 0}, "mean_difference": 0.015, "mean_absolute_difference_as_percent_of_the_mean_size": 2.0, "mean_absolute_difference_in_changes_between_members_as_percent_of_their_mean_size": 0.9}}}]}